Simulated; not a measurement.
{"formula": "MgC2S2O6F6", "space_group": "R-3", "property": "Seebeck coefficient against doping and temperature", "of": {"carriers": "holes"}, "method": {"name": "Boltzmann equation at a constant relaxation time, on HSE06's bands with spin–orbit coupling, as our own script fitted them to its levels and r²SCAN's", "program": "The DFT code and BoltzTraP2 26.3.1", "known_error": "In our only tests with gaps over 1 eV in r²SCAN, on three oxides and TiCoSb, whose gaps reach 2.2 eV, it fell short of all 14 measured coefficients, typically by a third. Our checks add no k-points between the lines that a note describes, so a value can occasionally be off by several times what they show, above all where many bands cross near an edge, as in a supercell."}, "notes": ["Each mass is that of one parabolic band with as many holes and the same conductivity or Seebeck coefficient.", "The values without an axis are for grains of all orientations side by side.", "While one sign of carrier conducts, the coefficient depends on how the relaxation time changes with energy, and not on its length. The second set of values has scattering in proportion to the density of states, which in doped crystals missed measurements by more, nearly always falling short, and sometimes had the wrong sign.", "Doping only moves the Fermi level in the static crystal's bands, which is crude at 10²¹ per cm³. Phonon drag and polarons are left out, and whether the crystal can be so doped or so heated isn't calculated.", "The remaining notes are on the crystal's structure and ground state.", "The gap in r²SCAN+rVV10 is typically 20 to 30% too narrow, by our tests."], "caution": "Some of these results are doubtful; see the notes after them.", "structure": {"cell": {"a": 4.942, "c": 30.427}, "sites": [["Mg", "3a", 0, 0, 0], ["C", "6c", 0, 0, 0.2211], ["S", "6c", 0, 0, 0.2817], ["O", "18f", 0.0301, 0.4039, 0.3734], ["F", "18f", 0.0294, 0.2671, 0.2066]], "relaxed_in": "r²SCAN+rVV10", "starting_structure": "a calculated one from the Materials Cloud three-dimensional crystals database, as copied in the data set Massive Atomic Diversity"}, "values": {"net_doping_per_cm3": [1e+18, 1e+19, 1e+20, 1e+21], "seebeck_coefficient_microvolt_per_K": {"300 K": [862, 664, 465, 266], "600 K": [884, 686, 487, 286], "900 K": [891, 692, 494, 293]}, "seebeck_coefficient_with_scattering_by_density_of_states_microvolt_per_K": {"300 K": [910, 711, 513, 319], "600 K": [962, 764, 565, 365], "900 K": [964, 766, 567, 366]}, "seebeck_coefficient_by_axis_microvolt_per_K": {"a": {"300 K": [855, 656, 458, 260], "600 K": [886, 687, 489, 288], "900 K": [895, 696, 498, 297]}, "c": {"300 K": [902, 703, 504, 302], "600 K": [878, 680, 481, 277], "900 K": [868, 670, 471, 268]}}, "conductivity_over_relaxation_time_1e18_per_ohm_m_s": {"300 K": [0.0018, 0.018, 0.18, 1.8], "600 K": [0.0017, 0.017, 0.17, 1.7], "900 K": [0.0016, 0.016, 0.16, 1.6]}, "conductivity_over_relaxation_time_by_axis_1e18_per_ohm_m_s": {"a": {"300 K": [0.0023, 0.023, 0.23, 2.3], "600 K": [0.0021, 0.021, 0.21, 2.1], "900 K": [0.002, 0.02, 0.2, 2.0]}, "c": {"300 K": [0.00082, 0.0082, 0.083, 0.86], "600 K": [0.00086, 0.0086, 0.086, 0.87], "900 K": [0.00075, 0.0075, 0.074, 0.73]}}, "fermi_level_below_the_valence_band_top_eV": {"300 K": [-0.21, -0.15, -0.09, -0.02], "600 K": [-0.45, -0.33, -0.21, -0.08], "900 K": [-0.69, -0.51, -0.33, -0.15]}, "conductivity_mass_in_electron_masses": {"300 K": [15, 15, 15, 16], "600 K": [17, 17, 17, 17], "900 K": [18, 18, 18, 18]}, "seebeck_mass_in_electron_masses": {"300 K": [17, 17, 17, 17], "600 K": [10, 10, 10, 9.8], "900 K": [7.2, 7.2, 7.2, 6.9]}, "highest_power_factor_over_relaxation_time_1e10_W_per_m_K2_s": {"300 K": 13, "600 K": 14, "900 K": 13}, "doping_at_that_power_factor_per_cm3": {"300 K": 1e+21, "600 K": 1e+21, "900 K": 1e+21}, "seebeck_coefficient_at_that_power_factor_microvolt_per_K": {"300 K": 266, "600 K": 286, "900 K": 293}, "gap_of_these_bands_eV": 8.97}, "ground_state": {"method": "r²SCAN+rVV10", "program": "dft", "energy_above_hull_meV_per_atom": 144, "magnetic_order": "none"}, "notes_on_the_results": {"notes": ["The holes are so heavy that they may hop rather than move in bands, which the calculation assumes.", "The bands are r²SCAN's, corrected by a fit to HSE06's own levels at 35 k-points. Near the edges the fit misses a point that is left out of it by about 1 meV, on average.", "The bands have a gap of 8.97 eV, against a gap of 7.78 eV in r²SCAN with spin–orbit coupling.", "Within 0.3 eV of their top, the valence bands have maxima at the zone-boundary point k = (0, 0.5, 1) (3 valleys) and at a point near k = (0.33, 0.33, 0.5) (2 valleys, 0.03 eV lower). Here k is in the reciprocal axes of the conventional cell. Valleys with a barrier of under 15 meV between them count as one. Where two bands cross, the interpolation can make the crossing look like a valley.", "The sums count the calculated bands' states within 1.2 eV of the band edges, with BoltzTraP2's limit on the Fermi function's argument (fd._FD_XMAX) set to 60. For the second set, our script finds the mean squared velocity at each energy in bins of 0.005 meV, on up to eight randomly shifted k-meshes.", "BoltzTraP2 interpolated the bands from 441 k-points that symmetry leaves distinct, and misses further points near the edges by about 1 meV. The crystal's lattice planes lie up to 10.1 Å apart, so each k-point near a band edge was put on a line of 16 across the zone, at right angles to those planes. As a check, the sums were repeated with lines of half as many, and with a Fourier series that is smoother from one line to the next, each time with other random shifts. That changes the given tables of Seebeck coefficients and conductivities by 1% or less, with a coefficient's size taken as at least 86 μV/K and at most 500.", "The highest power factor is sought among the dopings of 10¹⁷ to 10²¹ per cm³ that give the coefficient the carriers' own sign, and leave the Fermi level within 0.5 eV of the gap. At 300, 600 and 900 K it is still rising at one of those limits."]}, "run_times": {"this_property": ["r²SCAN single point (17 atoms, 49 k-points): 7 s on 4 vCPUs (AMD EPYC).", "r²SCAN single point (17 atoms, 242 k-points): 6 s on 16 vCPUs (AMD EPYC).", "r²SCAN single point with band energies (17 atoms, 49 k-points, bands at 69 k-points): 6 s on 16 vCPUs (AMD EPYC).", "r²SCAN single point with band energies (17 atoms, 49 k-points, bands at 10 k-points): 8 s on 4 vCPUs (AMD EPYC).", "r²SCAN+SOC single point with band energies, 3 runs (17 atoms, 49 k-points): from 8 s (bands at 5 k-points) to 22 s (bands at 69 k-points) on 16 vCPUs (AMD EPYC), summing to 44 s.", "Gaussian-process model of a hybrid's correction to the bands, 3 runs: 1 s each on 4 vCPUs (Intel Xeon), summing to 3 s.", "HSE06+SOC single point with band energies, 2 runs (17 atoms, 25 k-points, light settings): 1.8 min (bands at 12 k-points) and 2.0 min (bands at 18 k-points) on 16 vCPUs (AMD EPYC).", "r²SCAN+SOC single point with band energies, 3 runs (17 atoms, 49 k-points): from 66 s (bands at 126 k-points) to 2.5 min (bands at 125 k-points) on 16 vCPUs (Intel Xeon), summing to 5.0 min.", "BoltzTraP2, band interpolation and Boltzmann transport, 3 runs (17 atoms, 13 bands): from 31 s to 39 s (both of those: 441 irreducible k-points) on 4 vCPUs (AMD EPYC), summing to 1.8 min.", "BoltzTraP2, band interpolation and search for valleys (17 atoms, 13 bands, 71 irreducible k-points): 2 s on 4 vCPUs (AMD EPYC).", "Together these used 2.7 vCPU-hours."]}}